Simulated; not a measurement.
{"formula": "CaMgSi2O6", "space_group": "C2/c", "property": "relaxed structure and ground state", "method": {"name": "r²SCAN0", "program": "dft", "in_general": "The crystal is relaxed with density functional theory in a plane-wave PAW code, using r²SCAN0, a hybrid of r²SCAN with a quarter of exact exchange, with spin. DFT starts from a learned potential's guess (PET-MAD or PET-OMat) where that lies near the starting structure, and from the starting structure too where the guess goes far. A few collinear magnetic orders are tried wherever a moment survives, and the relaxation keeps the starting symmetry unless such an order lowers it. All this is at 0 K, for perfectly ordered crystals, without zero-point energy, spin–orbit coupling, a Hubbard U or long-range dispersion forces. Here r²SCAN relaxes each crystal first and searches its magnetic orders. r²SCAN0 then relaxes it again on a coarser k-mesh, and its energy is corrected to the usual mesh by the change that r²SCAN shows between the two. In HSE06, where we tested it, that leaves an error of about 2 meV per atom in an insulator, and up to 20 in a metal. Where both functionals give a crystal no moments and a gap of over 0.15 eV, and r²SCAN shows that the coarser mesh displaces its structure, that is corrected in the same way."}, "values": {"volume_Å3_per_atom": 10.82, "density_g_per_cm3": 3.32, "formation_energy_eV_per_atom": -3.251, "band_gap_eV": 8.34, "least_direct_gap_eV": 8.34, "magnetic_order": "none"}, "structure": {"cell": {"a": 9.708, "b": 8.868, "c": 5.229, "beta": 105.95}, "sites": [["Ca", "4e", 0, 0.1996, 0.25], ["Mg", "4e", 0, 0.5913, 0.25], ["Si", "8f", 0.2136, 0.0933, 0.7698], ["O", "8f", 0.1159, 0.4126, 0.1423], ["O", "8f", 0.1386, 0.2502, 0.6811], ["O", "8f", 0.1497, 0.0172, 0.0035]], "relaxed_in": "r²SCAN0", "starting_structure": "a measured one from the Crystallography Open Database", "before_relaxation": {"space_group": "C2/c", "cell": {"a": 9.74, "b": 8.917, "c": 5.25, "beta": 105.87}, "sites": [["Ca", "4e", 0, 0.1985, 0.25], ["Mg", "4e", 0, 0.5919, 0.25], ["Si", "8f", 0.2138, 0.0932, 0.7706], ["O", "8f", 0.1155, 0.4131, 0.1419], ["O", "8f", 0.1391, 0.2502, 0.6822], ["O", "8f", 0.1493, 0.0174, 0.0046]]}}, "measured": ["Measured at an unlisted temperature: a = 9.740 Å, b = 8.917 Å, c = 5.250 Å and β = 105.87° (Thompson and Downs, American Mineralogist, 2007; COD 1000007). The relaxed volume is 1.3% smaller. In the measured cell, the relaxed fractional coordinates put every atom within 0.01 Å of its measured place."], "notes_on_the_results": {"notes": ["Relaxed CaMgSi₂O₆: space group C2/c, 20 atoms in the primitive cell, 10.82 Å³ per atom, 3.32 g/cm³", "Neighbours: Ca has 8 O at 2.33 to 2.72 Å. Mg has 6 O (2 at 2.04, 2 at 2.05 and 2 at 2.11 Å) [MgO₆ octahedron, angles 83 to 94°]. Si has 4 O at 1.58 to 1.68 Å [SiO₄ tetrahedron, angles 104 to 118°]. O1 has 1 Si at 1.59 Å, 2 Mg at 2.05 and 2.11 Å and 1 Ca at 2.34 Å. O2 has 1 Si at 1.58 Å, 1 Mg at 2.04 Å and 1 Ca at 2.33 Å. O3 has 2 Si at 1.66 and 1.68 Å (136° apart) and 2 Ca at 2.55 and 2.72 Å. The shortest Mg–Mg distance is 3.08 Å, Ca–Si 3.08 Å, Si–Si 3.09 Å, Mg–Si 3.19 Å and Ca–Mg 3.21 Å.", "Formation energy: −3.251 eV per atom, from fcc Ca (space group Fm-3m), hcp Mg (space group P6_3/mmc), Si (space group Fd-3m) and O₂ molecules.", "Magnetism: no moments.", "r²SCAN had relaxed the crystal to 10.99 Å³ per atom.", "Band gap (r²SCAN0): 8.34 eV, direct, at Γ. On this structure r²SCAN's gap is 6.08 eV, and direct."]}, "run_times": {"this_calculation": ["r²SCAN single point, 2 runs (20 atoms): 4 s (12 k-points) and 43 s (45 k-points, spin-polarised) on 4 vCPUs (Intel Xeon).", "r²SCAN single point, 2 runs (20 atoms, 168 k-points): 4 to 8 s each on 16 vCPUs.", "r²SCAN relaxation (20 atoms, 45 k-points, 7 steps): 24 s on 16 vCPUs (Intel Xeon).", "r²SCAN0 relaxation (20 atoms, 12 k-points, 6 steps): 73 s on 16 vCPUs (AMD EPYC).", "r²SCAN single point with band energies (20 atoms, 45 k-points, bands at 105 k-points): 5 s on 16 vCPUs (AMD EPYC).", "r²SCAN single point with band energies (20 atoms, 45 k-points, bands at 6 k-points): 8 s on 4 vCPUs (AMD EPYC).", "r²SCAN0 single point (20 atoms, 30 k-points): 29 s on 16 vCPUs (AMD EPYC).", "Together these used 42 vCPU-minutes."]}}